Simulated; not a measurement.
{"formula": "CsErCdTe3", "space_group": "Cmcm", "property": "point defect", "of": {"defect": "Fe on Er's site"}, "method": {"name": "r²SCAN+rVV10 supercell at one k-point, searched from several starting structures in PBEsol, corrected for its size, and set against HSE06's band edges", "program": "VASP 6.6.1, with our DFT code for the band edges and the permittivity, and pydefect 0.10.1 for the correction", "known_error": "Twenty-nine levels of Ti to Cu, nearly all in tetrahedral semiconductors, were 0.2 eV from measured ones on average, but both in gaps of over 3.5 eV were 0.8 too high; formation energies were 0.5 eV off for Schottky and Frenkel pairs, nearly all in halides, and a like calculation of neutral oxygen vacancies was 0.8 eV off."}, "notes": ["Charges from +1 to −3 were calculated, in a supercell of 48 atoms whose images lie 10.7 Å apart. There, at one mean-value k-point, away from Γ, VASP relaxed 29 defect structures with PBEsol, and then, with r²SCAN+rVV10, the best at each charge that the defect held. A relaxation stops, often at its first step in the second functional, once it is predicted to gain under 4 meV more in the first or 8 meV in the second, and that gain is counted. One that runs out of steps may have up to 50 meV left. The size correction (after Kumagai and Oba) uses a static permittivity of 7.3 to 14.3 by axis.", "The remaining notes are on the crystal's structure and ground state.", "Er is calculated as trivalent, with its 4f electrons held in the core, so their moment and levels are left out. Its PAW file is pslibrary's, regenerated with an added f projector that was set by agreement with VASP.", "The gap in r²SCAN+rVV10 is typically 20 to 30% too narrow, by our tests.", "With spin–orbit coupling a gap in r²SCAN+rVV10 is usually too narrow, so it needn't be nearer the real one than the gap without.", "The ground state's values with spin–orbit coupling are our DFT code's without it, plus the changes that VASP finds in r²SCAN, since our DFT code can't add it with our PAW files that hold 4f electrons in the core."], "caution": "Some of these results are doubtful; see the notes after them.", "values": {"host_band_gap_eV": 2.2, "stable_charges": [0, -1, -2], "transition_levels": [{"charges": "0/-1", "above_valence_band_eV": 0.66, "below_conduction_band_eV": 1.54}, {"charges": "-1/-2", "above_valence_band_eV": 2.2, "below_conduction_band_eV": 0.0}], "formation_energy_with_fermi_level_at_valence_band_top_eV": {"+1": 1.29, "0": 1.27, "-1": 1.93, "-2": 4.13}, "formation_energy_with_fermi_level_in_mid_gap_eV": 0.84, "growth_for_these_energies": {"favours_the_defect": "most", "chemical_potentials_from_elements_at_0_K_eV": {"Fe": -0.34, "Er": -4.29}, "in_equilibrium_with": ["solid Cs₂Cd₃Te₄ from the Materials Project", "solid CdTe from the Materials Project", "solid Cs₂Te₅ from the Materials Project", "solid CsFe₂Te₃ from the Materials Project"]}, "unpaired_electrons_outside_4f_shells": {"0": null, "-1": 4, "-2": 3}, "capture_of_a_carrier": {"charge_before": 0, "captures": "electron", "zero_phonon_line_eV": 1.54, "relaxation_energy_eV": 0.24, "mean_phonon_energy_meV": 13, "huang_rhys_factor": 18.1, "classical_barrier_to_nonradiative_capture_eV": 1.71, "emission_peak_if_radiative_eV": 1.29, "emission_width_at_300_K_eV": 0.27}}, "structure": {"cell": {"a": 4.465, "b": 16.732, "c": 11.707}, "sites": [["Cs", "4c", 0, 0.2511, 0.25], ["Er", "4a", 0, 0, 0], ["Cd", "4c", 0, 0.5416, 0.25], ["Te", "4c", 0, 0.9362, 0.25], ["Te", "8f", 0, 0.3762, 0.5435]], "relaxed_in": "r²SCAN+rVV10", "starting_structure": "a measured one from the Crystallography Open Database"}, "ground_state": {"method": "r²SCAN+rVV10", "program": "our DFT code", "energy_above_hull_meV_per_atom": 0, "magnetic_order_without_4f_moments": "none"}, "notes_on_the_results": {"notes": ["Aligned by the mean electrostatic potential, HSE06's valence-band top lies 0.21 eV below r²SCAN+rVV10's, and its conduction-band bottom 0.15 eV above r²SCAN+rVV10's, whose gap is 1.84 eV with the supercell's settings. These values leave out spin–orbit coupling, which narrows the ground state's gap by 0.26 eV. The 4f electrons of Er are held in the core, so any band edge, level or trapping that they would bring is left out. Unless it is said below, a deep level stays put while those edges move, so its depth changes by that edge's shift.", "No positive state was found to be stable in the gap (though the crossing (+1/0) lies only 0.02 eV inside the valence band).", "At a charge of −1, with four unpaired electrons and 93% of the atoms' spin on one Fe, it has 6 Te at 2.91 to 3.15 Å and 4 Cd at 3.70 Å, where Er had 6 Te at 3.09 to 3.12 Å and 4 Cd at 3.75 Å. At a charge of −2, with three unpaired electrons and 94% of the atoms' spin on one Fe, it has 6 Te at 2.93 to 3.28 Å and 4 Cd at 3.61 to 3.67 Å, where Er had 6 Te at 3.09 to 3.12 Å and 4 Cd at 3.75 Å. At a charge of 0, with five unpaired electrons and 84% of the atoms' spin on one Fe, it has 6 Te at 2.87 to 3.09 Å and 4 Cd at 3.73 to 3.77 Å, where Er had 6 Te at 3.09 to 3.12 Å and 4 Cd at 3.75 Å.", "At a charge of 0 the defect can capture an electron from the conduction-band bottom, which frees 1.54 eV. The atoms then move, by 2.9 amu^½ Å in mass-weighted distance, and give 0.24 eV to phonons, so the emission peaks at 1.29 eV. Of that relaxation, 0.13 eV is the correction for the cell's size, mostly for the ions' polarisation beyond it. The motion and its forces are only those within the cell. By the forces that set off that motion, the phonons' mean energy is 13 meV, and so the Huang–Rhys factor is 18. That makes the band 0.14 eV wide at half its height in the cold, and 0.27 eV at 300 K. The two states' parabolas cross 1.7 eV up, which is the classical barrier to capture without light. Any error in HSE06's gap passes into these energies. Stiff modes rule the phonons' mean energy, so the Huang–Rhys factor is a lower bound. This isn't the light of a transition within Fe's own d or f shells, which wasn't calculated. In our tests in GaN, this method's emission peaks were 0.15 to 0.9 eV too low.", "Where Fe has a partly filled d or f shell, its levels are less sure, since r²SCAN misplaces such a shell. The spin isn't settled, since with three unpaired electrons the charge of 0 lies only about 0.12 eV higher than with five. That near the conduction-band bottom, and at so high a charge, (−1/−2) may not lie in the gap at all, given the error of the correction for the cell's size.", "With the Fermi level at the valence-band top, the formation energy is 8.81 eV at a charge of −3. By these runs that charge is never stable, and in a larger cell the defect may not keep it.", "With the Fermi level less than 0.26 eV below the conduction-band bottom its energy is below zero, so it would form until it had pushed the Fermi level back.", "The level (−1/−2) lies inside r²SCAN's own conduction band, and would leave the gap if it moved with that edge to HSE06's. Only the nearest neighbours are listed, so longer bonds may be left out.", "The remaining notes are on the crystal's structure and ground state.", "The ground state's band edges weren't searched for again with spin–orbit coupling, so its gap with that may be too wide."]}, "run_times": {"this_property": ["Our DFT code, r²SCAN single point, 2 runs (12 atoms): 7 s (24 k-points) and 13 s (120 k-points) on 4 vCPUs (AMD EPYC).", "Our DFT code, r²SCAN single point with band energies (12 atoms, 24 k-points, bands at 48 k-points): 9 s on 16 vCPUs (AMD EPYC).", "Our DFT code, r²SCAN single point with band energies, 2 runs (12 atoms): 7 s (24 k-points, bands at 8 k-points) and 11 s (81 k-points, bands at 4 k-points) on 4 vCPUs (AMD EPYC).", "Our DFT code, HSE06 single point with band energies (12 atoms, 24 k-points, bands at 1 k-point): 2.1 min on 16 vCPUs (Intel Xeon).", "Our DFT code, r²SCAN DFPT Γ-point phonons, permittivity and Born charges with their ground state (12 atoms, 48 k-points, 256-point k-mesh for the field's response in a reduced basis): 13 min on 16 vCPUs (Intel Xeon).", "pydefect, finite-size charge corrections, 31 runs: 2 to 3 s each on 4 vCPUs, summing to 74 s.", "Its runs, timed or not, include those on the perfect crystal, and any on an element, but not those behind its hull of competing phases."]}}